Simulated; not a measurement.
{"material": "amorphous SiO₂/largely crystalline HfO₂ with an oxide layer of 75% Ta and 25% V", "family": "dipole layers between amorphous silica and largely crystalline hafnia", "design": {"dopant": "Ta", "codopant": "V", "share": 25}, "added_cations_1e14_per_cm2": {"Ta": 5.44, "V": 1.81}, "method": "Learned potentials made this structure. NEP89 quenched the two films, and PET-MAD relaxed them, and then, with every mass set to 25 u, melted the middle of the stack at 5000 K, held it at 3200 K for 4.5 ps, cooled it to 1400 K in 9 ps and then to 100 K, and relaxed it. r²SCAN at 500 eV (PAW, Γ point, dipole correction) then relaxed it for up to 12 steps, towards 0.12 eV/Å. Atoms tagged 0 stayed where the potentials put them, and those tagged 2 moved as one body. The undoped stacks' and crystalline oxides' values were calculated beforehand in the DFT code, with the same PAW files. A threshold shift is the vacuum step of a blank, which is the same stack with a layer of HfO₂, less this stack's.", "check_against_measurements": "This method missed its check: for six elements, differences between mean shifts were 0.32 V off, where 0.25 was allowed and predicting no change gives 0.44. That supports a large change's direction, and not its size. The other quantities are unchecked. No measured shift was compared for V.", "limits": "There is no silicon channel, gate metal or fixed charge, and the layer was put at the interface by hand. The potentials have no explicit long-range electrostatics. PET-MAD's energies favour large dipoles more than r²SCAN's do, so it probably exaggerates differences between layers. The slab's free faces can set its gap. The melt's height is fixed by an assumed volume for each oxide, which the added thickness mostly repeats.", "note": "This is one small glass. Its step scatters from glass to glass by 0.6 to 1.2 V, depending on the layer, so only the mean of many is a prediction. A state's shares are as the DFT code divides it among the atoms, and another division would give other shares.", "zero_of_the_shifts": "The blank only adds HfO₂ to HfO₂, which should shift nothing, yet its vacuum step lies 0.26 ± 0.05 V from that of the stack with no layer, for an unknown cause. So the zero of these shifts is unsure by about that much, and those from the blank were mostly more negative than the measured ones. This layer's mean shift is negative from the blank and positive from the stack with no layer, so the calculation doesn't show which way it moves a threshold.", "threshold_shift_of_all_cells_V": {"mean": -0.199, "standard_error": 0.051, "cells": 126, "mean_from_the_stack_with_no_layer": 0.058}, "r2SCAN": {"vacuum_step_hafnia_less_silica_eV": -0.878, "slab_gap_eV": 1.647, "highest_filled_state_shares": {"Si": 0.0, "O": 0.95, "Hf": 0.03, "V": 0.0, "Ta": 0.01}, "lowest_empty_state_shares": {"Si": 0.0, "O": 0.26, "Hf": 0.03, "V": 0.7, "Ta": 0.0}, "threshold_shift_V": -0.738, "largest_force_left_eV_per_angstrom": 0.116, "dopants": {"Ta": {"effective_coordination_number": 4.65, "oxygen_bond_angstrom": 1.902, "share_of_its_oxygens_on_Si": 0.09, "share_of_its_oxygens_on_Hf": 0.55}, "V": {"effective_coordination_number": 3.98, "oxygen_bond_angstrom": 1.714, "share_of_its_oxygens_on_Si": 0.0, "share_of_its_oxygens_on_Hf": 0.88}}, "Si_O_Si_bridges": 47, "oxygens_on_one_Si": 2, "O_O_bonds": 0}, "structure_from_the_learned_potentials": {"cell_angstrom": [10.5, 10.5, 30.0], "elements": "Si O Si O O O O O O Si O O O O Si Si O Si O Si O O O O Si O Si Si O O Si O O Si Si Si O O O Si O Si O O O Si Si Si Si O O O O O O O O O O O Si Si O O Si O O Si O O O O Hf O O O O O O O O O O O Hf Hf Hf O Hf O O O O O Hf Hf O O Hf O Hf O O O Hf O O O O Hf Hf O O Hf O O O O Hf Hf O O Hf Hf O O Hf O O Hf O O O Hf Hf O O O Hf O Hf O Hf O V Ta O Ta Ta O O O O V O O O O O O O O O Ta O Ta O O Ta O O O", "tags": "1110101011001010111000011000011000001001101011011110011011100010000111001111212221121112122211122121222212112221222121112112111221111221122122221111111111111111111111111111", "positions_angstrom": [[5.009, 9.614, 11.597], [1.945, 2.457, 10.44], [2.286, 8.598, 11.594], [9.895, 1.526, 6.261], [5.955, 2.732, 12.426], [2.95, 8.216, 5.538], [3.753, 8.847, 12.336], [3.954, 6.67, 8.963], [8.107, 4.038, 13.112], [0.118, 0.432, 11.874], [7.539, 0.433, 5.492], [5.524, 9.154, 5.463], [1.68, 7.123, 11.916], [8.316, 4.594, 7.904], [7.926, 9.549, 11.593], [4.426, 3.384, 8.786], [3.281, 2.636, 12.632], [7.233, 4.747, 9.102], [1.235, 9.757, 12.022], [0.412, 2.685, 6.804], [1.203, 8.597, 7.45], [1.874, 0.763, 8.428], [1.94, 2.366, 6.387], [7.688, 6.264, 9.651], [8.932, 6.962, 10.468], [10.326, 4.081, 6.239], [7.068, 9.426, 5.934], [8.041, 10.284, 8.533], [0.317, 2.795, 8.432], [5.2, 8.807, 10.187], [1.785, 2.87, 11.997], [9.375, 7.399, 7.484], [2.1, 6.208, 7.033], [9.219, 7.242, 5.866], [4.06, 9.236, 6.193], [2.875, 1.327, 7.238], [4.422, 4.502, 17.259], [3.12, 4.274, 8.458], [8.546, 5.795, 5.541], [6.902, 4.015, 12.04], [6.464, 9.626, 12.331], [1.636, 7.568, 6.26], [8.275, 7.97, 11.553], [5.764, 4.244, 8.433], [7.383, 3.88, 10.485], [4.588, 2.235, 11.718], [8.265, 1.59, 6.369], [4.023, 8.285, 9.201], [1.01, 5.808, 11.204], [4.541, 3.042, 10.339], [7.704, 10.143, 10.088], [0.289, 7.352, 5.334], [3.415, 0.221, 6.194], [9.88, 5.856, 11.191], [2.639, 8.707, 9.988], [9.588, 9.929, 8.198], [4.205, 10.034, 17.263], [4.568, 0.655, 11.414], [9.133, 10.402, 12.292], [7.849, 1.303, 7.948], [10.303, 8.498, 8.247], [2.657, 5.803, 8.507], [1.512, 5.835, 9.656], [7.112, 9.356, 7.566], [8.732, 4.411, 6.36], [4.313, 8.902, 7.744], [8.168, 8.371, 5.332], [0.984, 1.695, 9.4], [10.463, 0.832, 10.298], [10.078, 7.929, 9.752], [4.19, 2.051, 7.884], [7.878, 3.098, 5.868], [2.498, 7.171, 20.5], [2.076, 8.336, 18.818], [7.821, 3.193, 20.192], [8.018, 5.118, 15.953], [0.724, 4.158, 24.667], [10.498, 5.455, 14.4], [4.225, 4.159, 24.667], [0.725, 9.408, 24.667], [9.477, 1.749, 22.658], [4.168, 0.538, 21.044], [6.373, 7.29, 14.801], [7.725, 9.406, 24.667], [5.997, 7.135, 20.417], [1.609, 6.105, 15.451], [4.17, 4.411, 19.286], [4.226, 9.407, 24.667], [2.46, 1.907, 20.475], [5.976, 9.724, 22.847], [5.974, 1.751, 22.658], [9.476, 9.724, 22.847], [7.792, 5.791, 21.026], [9.55, 8.492, 19.112], [0.859, 4.493, 18.889], [2.474, 8.257, 24.238], [4.222, 6.967, 24.605], [0.309, 10.099, 17.208], [9.476, 3.007, 24.24], [7.685, 8.305, 21.032], [4.226, 5.592, 23.137], [7.728, 4.158, 24.668], [7.728, 6.966, 24.608], [4.227, 1.717, 24.614], [9.654, 7.182, 20.581], [2.475, 4.476, 22.849], [4.287, 3.063, 20.766], [2.194, 0.62, 19.055], [9.476, 4.471, 22.845], [5.976, 3.007, 24.241], [9.476, 8.256, 24.238], [7.707, 0.664, 21.016], [0.726, 6.965, 24.611], [4.227, 0.345, 23.142], [2.47, 7.003, 22.654], [6.205, 5.314, 19.154], [0.726, 1.716, 24.613], [9.367, 0.504, 19.042], [9.625, 1.972, 20.451], [9.515, 1.396, 16.977], [2.477, 1.754, 22.659], [0.8, 8.366, 20.919], [7.882, 9.616, 19.564], [2.476, 3.009, 24.242], [0.609, 0.585, 21.016], [4.357, 8.058, 19.742], [0.758, 9.805, 19.316], [5.977, 4.475, 22.849], [5.976, 7.0, 22.655], [5.747, 1.56, 20.501], [9.265, 5.472, 19.058], [0.714, 3.139, 20.683], [10.068, 2.828, 18.397], [7.727, 0.342, 23.14], [0.725, 5.594, 23.138], [0.675, 1.81, 12.605], [5.364, 2.315, 18.585], [7.726, 1.716, 24.609], [0.727, 0.344, 23.141], [4.682, 1.809, 15.969], [7.728, 5.591, 23.138], [9.479, 7.0, 22.656], [5.976, 8.257, 24.237], [2.477, 9.728, 22.85], [10.064, 9.039, 15.952], [4.131, 3.6, 15.747], [9.735, 2.733, 15.534], [6.885, 7.864, 16.646], [5.302, 6.089, 13.869], [1.407, 4.446, 12.016], [3.545, 6.377, 14.069], [4.34, 5.853, 20.993], [2.644, 5.748, 19.108], [7.799, 4.781, 19.615], [5.445, 4.414, 14.665], [6.996, 7.902, 18.668], [0.877, 5.382, 17.119], [0.574, 8.07, 15.037], [9.335, 10.346, 15.235], [2.51, 3.277, 18.876], [5.145, 7.197, 17.186], [8.806, 7.93, 16.506], [0.724, 5.832, 20.784], [9.079, 4.328, 14.77], [6.593, 9.628, 16.497], [3.693, 8.318, 17.699], [2.689, 7.575, 16.37], [6.132, 0.022, 19.089], [5.728, 0.873, 17.33], [7.534, 1.435, 17.049], [2.477, 4.158, 15.228], [6.009, 5.416, 12.209]]}, "structure_after_r2SCAN": {"cell_angstrom": [10.5, 10.5, 30.0], "elements": "Si O Si O O O O O O Si O O O O Si Si O Si O Si O O O O Si O Si Si O O Si O O Si Si Si O O O Si O Si O O O Si Si Si Si O O O O O O O O O O O Si Si O O Si O O Si O O O O Hf O O O O O O O O O O O Hf Hf Hf O Hf O O O O O Hf Hf O O Hf O Hf O O O Hf O O O O Hf Hf O O Hf O O O O Hf Hf O O Hf Hf O O Hf O O Hf O O O Hf Hf O O O Hf O Hf O Hf O V Ta O Ta Ta O O O O V O O O O O O O O O Ta O Ta O O Ta O O O", "tags": "1110101011001010111000011000011000001001101011011110011011100010000111001111212221121112122211122121222212112221222121112112111221111221122122221111111111111111111111111111", "positions_angstrom": [[5.012, 9.556, 11.595], [1.944, 2.455, 10.444], [2.296, 8.58, 11.596], [9.895, 1.526, 6.261], [5.988, 2.538, 12.342], [2.95, 8.216, 5.538], [3.765, 8.783, 12.344], [3.954, 6.67, 8.963], [7.943, 4.045, 13.141], [0.127, 0.413, 11.876], [7.539, 0.433, 5.492], [5.524, 9.154, 5.463], [1.685, 7.109, 11.894], [8.316, 4.594, 7.904], [7.925, 9.544, 11.589], [4.426, 3.384, 8.786], [3.308, 2.576, 12.614], [7.239, 4.729, 9.106], [1.248, 9.741, 12.025], [0.412, 2.685, 6.804], [1.203, 8.597, 7.45], [1.874, 0.763, 8.428], [1.94, 2.366, 6.387], [7.692, 6.237, 9.675], [8.94, 6.95, 10.477], [10.326, 4.081, 6.239], [7.068, 9.426, 5.934], [8.041, 10.284, 8.533], [0.317, 2.795, 8.432], [5.222, 8.742, 10.193], [1.797, 2.85, 12.007], [9.375, 7.399, 7.484], [2.1, 6.208, 7.033], [9.219, 7.242, 5.866], [4.06, 9.236, 6.193], [2.875, 1.327, 7.238], [4.431, 3.885, 17.143], [3.12, 4.274, 8.458], [8.546, 5.795, 5.541], [6.819, 3.905, 11.982], [6.462, 9.638, 12.322], [1.636, 7.568, 6.26], [8.274, 7.964, 11.552], [5.764, 4.244, 8.433], [7.408, 3.823, 10.465], [4.577, 2.136, 11.663], [8.265, 1.59, 6.369], [4.03, 8.279, 9.2], [1.02, 5.792, 11.2], [4.537, 3.007, 10.326], [7.7, 10.136, 10.084], [0.289, 7.352, 5.334], [3.415, 0.221, 6.194], [9.89, 5.845, 11.198], [2.654, 8.715, 9.99], [9.588, 9.929, 8.198], [4.113, 9.499, 17.111], [4.499, 0.567, 11.338], [9.136, 10.393, 12.279], [7.849, 1.303, 7.948], [10.303, 8.498, 8.247], [2.657, 5.803, 8.507], [1.507, 5.82, 9.648], [7.112, 9.356, 7.566], [8.732, 4.411, 6.36], [4.313, 8.902, 7.744], [8.168, 8.371, 5.332], [0.985, 1.694, 9.403], [10.478, 0.817, 10.301], [10.077, 7.921, 9.749], [4.19, 2.051, 7.884], [7.878, 3.098, 5.868], [2.51, 6.502, 20.366], [2.128, 7.728, 18.769], [7.806, 2.51, 20.031], [7.778, 5.342, 15.978], [0.723, 3.47, 24.527], [10.326, 5.103, 14.408], [4.225, 3.47, 24.527], [0.724, 8.719, 24.528], [9.476, 1.061, 22.518], [4.177, -0.146, 20.903], [6.221, 7.047, 14.552], [7.724, 8.718, 24.527], [6.026, 6.464, 20.268], [1.546, 5.632, 15.402], [4.176, 3.725, 19.168], [4.226, 8.719, 24.527], [2.459, 1.26, 20.356], [5.975, 9.036, 22.708], [5.973, 1.063, 22.518], [9.476, 9.036, 22.707], [7.78, 5.113, 20.898], [9.569, 7.869, 18.972], [0.866, 3.875, 18.799], [2.474, 7.568, 24.098], [4.221, 6.278, 24.465], [0.404, 9.52, 17.104], [9.476, 2.319, 24.1], [7.684, 7.65, 20.829], [4.225, 4.904, 22.997], [7.727, 3.469, 24.528], [7.727, 6.277, 24.468], [4.226, 1.029, 24.474], [9.654, 6.561, 20.45], [2.474, 3.788, 22.709], [4.286, 2.4, 20.667], [2.204, -0.017, 18.94], [9.476, 3.783, 22.705], [5.975, 2.318, 24.101], [9.476, 7.568, 24.099], [7.717, -0.03, 20.862], [0.725, 6.277, 24.472], [4.226, -0.343, 23.002], [2.469, 6.314, 22.514], [6.221, 4.661, 18.996], [0.726, 1.028, 24.473], [9.325, -0.084, 18.822], [9.619, 1.306, 20.318], [9.417, 0.971, 16.821], [2.477, 1.066, 22.519], [0.787, 7.696, 20.81], [7.875, 8.982, 19.342], [2.475, 2.32, 24.102], [0.57, -0.097, 20.871], [4.413, 7.396, 19.571], [0.766, 9.164, 19.182], [5.976, 3.786, 22.709], [5.976, 6.312, 22.516], [5.742, 0.882, 20.356], [9.228, 4.835, 18.917], [0.703, 2.474, 20.586], [10.091, 2.253, 18.287], [7.726, -0.346, 23.0], [0.724, 4.906, 22.998], [0.691, 1.788, 12.615], [5.297, 1.678, 18.469], [7.725, 1.027, 24.47], [0.726, -0.344, 23.001], [4.728, 1.333, 15.768], [7.727, 4.903, 22.998], [9.478, 6.311, 22.516], [5.975, 7.569, 24.098], [2.476, 9.04, 22.71], [10.184, 8.738, 15.73], [4.128, 3.122, 15.57], [9.215, 2.642, 15.632], [6.938, 7.241, 16.458], [5.102, 5.813, 13.765], [1.437, 4.434, 12.019], [3.33, 6.016, 13.984], [4.36, 5.197, 20.851], [2.667, 5.096, 18.979], [7.794, 4.114, 19.483], [5.388, 4.163, 14.598], [7.015, 7.237, 18.45], [0.814, 4.837, 17.046], [0.64, 7.663, 14.868], [9.621, 10.234, 15.09], [2.499, 2.64, 18.774], [5.126, 6.676, 16.925], [8.831, 7.818, 16.285], [0.719, 5.176, 20.626], [8.783, 4.26, 14.856], [6.528, 9.064, 16.401], [3.732, 7.764, 17.604], [2.605, 7.026, 16.373], [6.126, -0.599, 18.911], [5.675, 0.265, 17.142], [7.483, 0.904, 16.94], [2.438, 3.698, 15.144], [5.79, 5.198, 12.076]]}, "run_times": ["melt and quench of 2 cells with the learned potential PET-MAD, 64 runs (172 atoms): 2,149 to 5,078 s each on 4 vCPUs (AMD EPYC, Intel Xeon).", "r²SCAN relaxation, 128 runs (172 atoms): 144 to 738 s each on 16 vCPUs (AMD EPYC, Intel Xeon).", "HSE06 single point, 4 runs (172 atoms): 580 to 1,245 s each on 16 vCPUs (AMD EPYC, Intel Xeon)."]}